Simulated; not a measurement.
{"formula": "Pt2Si3", "space_group": "P6_3/mmc", "property": "phonon-limited electrical resistivity", "method": {"name": "An attempt at harmonic phonons and their coupling to the electrons by linear response in r²SCAN, without spin–orbit coupling", "program": "dft", "known_error": "In our tests, several metals that have been made had an imaginary phonon in PBEsol, and of the 48 that didn't, three had one in r²SCAN."}, "structure": {"cell": {"a": 3.91, "c": 12.011}, "sites": [["Pt", "4f", "1/3", "2/3", 0.1369], ["Si", "2b", 0, 0, 0.25], ["Si", "4f", "1/3", "2/3", 0.5648]], "relaxed_in": "r²SCAN", "starting_structure": "a calculated one from the Materials Project"}, "values": {"resistivity_300K_microohm_cm": null}, "ground_state": {"method": "r²SCAN", "program": "dft", "energy_above_hull_meV_per_atom": 17, "magnetic_order": "none"}, "notes_on_the_results": {"notes": ["No value is given. In r²SCAN it has an imaginary harmonic phonon, of 3.5i meV at Γ. The crystal may distort, or be held by its atoms' own motion, or the functional may be wrong. A mode this small can also come from too few k-points. Over the two modes of that frequency, Pt has 68% of the atoms' mean square displacement and Si 32%. That displacement is 100% in the plane of a and b. Of the mean square motion between Pt and its nearest neighbours (Si), 20% is along the bonds and the rest across them. The run stops at the first phonon past about 2.5i meV, so any that it hadn't reached may be more strongly imaginary. Spin–orbit coupling is left out, which may matter with Pt."]}, "run_times": {"this_property": ["r²SCAN single point, 2 runs (10 atoms): 9 s (72 k-points) and 14 s (676 k-points) on 4 vCPUs (AMD EPYC).", "r²SCAN relaxation (10 atoms, 300 k-points, 3 steps): 13 s on 4 vCPUs (AMD EPYC).", "r²SCAN DFPT electron–phonon coupling with its ground state, Boltzmann resistivity and Eliashberg equations, stopped early after an imaginary phonon (10 atoms, 243 k-points, 9-point q-mesh): 2.1 min on 60 vCPUs (Intel Xeon).", "Together these used 2.2 vCPU-hours."]}}